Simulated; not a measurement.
{"formula": "Sc5Ru4Ir", "space_group": "P4/mmm", "property": "orbital make-up of the electronic states", "method": {"name": "r²SCAN, with Löwdin's projections of the states", "program": "our DFT code", "known_error": "In our tests on 61 crystals, our DFT code and VASP agreed within 0.05 eV on a centre and 1 point on a share nine times in ten, but another choice of orbitals often changes a share by 10 to 60% of itself, and typically moves a centre by 0.1 eV, or by 0.3 for an early metal's d and 0.7 for a metal's p."}, "notes": ["Our DFT code projects the states on free atoms' orbitals, made orthogonal by Löwdin's method, and our own script averages over energy, so counts and shares are approximate.", "A shell's centre is the mean energy of the middle 80% of its filled states, over all its element's atoms, and its marks are the means around their 10% and 90% points. Its count includes its share of the bonds, so a formally empty shell has one too.", "Energies are from the Fermi level, and states are counted down to −12 eV, or −17 for Sc 3d. A shell may have gaps between its marks, so its centre is a mean and needn't be a level. Weight in a distant band can pull a mark far out, and the centre too.", "Densities of states are of both spins, and are converged to about 5%, except beside narrow peaks and in dips. Those at the Fermi level are averaged over about 0.1 eV, so beside a steep edge they take in its tail.", "The rest of the states lies in shells that aren't named, such as most elements' outer s, or in no orbital, as between the atoms. Most metals' empty p shells aren't projected on, so their neighbours' counts and shares take in part of that weight.", "The d shell of Sc is wide enough to take in part of the neighbours' states, so its weight in the filled states and at the Fermi level can be too high.", "These states are calculated without spin–orbit coupling, which would split Ir 5d."], "values": {"filled_shells": {"Sc 3d": {"electrons_per_atom": 1.8, "centre_eV": -1.91, "lower_mark_eV": -3.5, "upper_mark_eV": -0.4}, "Ru 4d": {"electrons_per_atom": 7.6, "centre_eV": -1.65, "lower_mark_eV": -3.0, "upper_mark_eV": -0.5}, "Ir 5d": {"electrons_per_atom": 8.1, "centre_eV": -2.61, "lower_mark_eV": -3.9, "upper_mark_eV": -1.2}}, "states_at_the_fermi_level_per_eV_per_atom": 0.59, "mean_states_per_eV_per_atom_in_ranges_from_the_fermi_level": {"−1.5 to 0 eV": 1.37, "−0.3 to 0 eV": 0.94, "0 to 0.3 eV": 0.5, "0 to 1.5 eV": 0.3}, "shares_at_the_fermi_level_percent": {"Ru 4d": 42, "Sc 3d": 31, "Ir 5d": 4, "the rest": 23}, "states_at_the_fermi_level_per_eV_per_atom_of_its_element": {"Sc 3d": 0.37, "Ru 4d": 0.63, "Ir 5d": 0.23}}, "structure": {"cell": {"a": 3.194, "c": 15.986}, "sites": [["Sc", "1a", 0, 0, 0], ["Sc", "2g", 0, 0, 0.1993], ["Sc", "2g", 0, 0, 0.3979], ["Ru", "2h", 0.5, 0.5, 0.1002], ["Ru", "2h", 0.5, 0.5, 0.3], ["Ir", "1d", 0.5, 0.5, 0.5]], "relaxed_in": "r²SCAN", "starting_structure": "a calculated one from the Alexandria database"}, "ground_state": {"method": "r²SCAN", "program": "our DFT code", "energy_above_hull_meV_per_atom": 10, "magnetic_order": "none"}, "notes_on_the_results": {"notes": ["Within 1.5 eV of the Fermi level the density of states, per eV and atom and averaged over about 0.1 eV, is highest (1.70) at the lower end of that range. Within 1.5 eV of the Fermi level it is lowest (0.17) at +1.15 eV."]}, "run_times": {"this_property": ["Our DFT code, r²SCAN single point with density of states (10 atoms, 363 k-points, 2,205-point k-mesh for the density of states): 15 s on 16 vCPUs (AMD EPYC)."]}}